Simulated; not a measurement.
{"formula": "Ti3VTe6", "space_group": "R-3", "property": "relaxed structure and formation energy", "method": {"name": "r²SCAN+rVV10", "program": "dft", "known_error": "On compounds with a large volume per atom in our tests, it missed measured formation enthalpies by 0.06 eV per atom and volumes by 1.7% on average. Its competing phases and elements may have used any of our builds. Put on one zero, their energies agreed within 0.13 meV per atom in nine of ten, but about one magnetic run in fifty ended in another state."}, "notes": ["A learned potential took the relaxation's first steps, and DFT finished it. No distortion of lower symmetry was looked for, except any that an order of spins or orbitals brings, so the crystal may be unstable against one.", "The values with spin–orbit coupling rest on a further run, with no atom moved and the spins started along c. All the others leave it out.", "The hull is built from a list of measured and predicted phases of these elements, in the same method. Most of those were relaxed by a learned potential and then loosely by DFT, which in a few left the potential's cell as it was.", "In our tests the cohesive energies of 22 transition metals missed by 0.4 eV per atom on average, and a compound carries its elements' errors in proportion.", "The states at the Fermi level are averaged over about 0.1 eV.", "A label such as Ti1 counts that element's sites, in the structure's order.", "The formation energy is relative to ω-Ti (lower in r²SCAN+rVV10 than its usual form), bcc V and trigonal Te.", "Our list of phases has no other structure of this formula, so none was compared.", "r²SCAN+rVV10 can give a metal moments that are too large, or that the real one lacks, and can choose the wrong order."], "caution": "Some of these results are doubtful; see the notes after them.", "values": {"formation_energy_eV_per_atom": -0.817, "energy_above_hull_meV_per_atom": 4, "cohesive_energy_eV_per_atom": 4.29, "band_gap_eV": 0.0, "states_at_fermi_level_per_eV_per_atom": 0.35, "unenhanced_sommerfeld_coefficient_mJ_per_K2_per_mol_of_atoms": 0.81, "density_g_per_cm3": 6.28, "volume_Å3_per_atom": 25.41, "magnetic_order": "ferromagnetic", "kind_of_order_is_decided_in_this_method": false, "net_moment_μB_per_formula_unit": 4.91, "formation_energy_with_spin_orbit_eV_per_atom": -0.811, "band_gap_with_spin_orbit_eV": 0.0, "states_at_fermi_level_with_spin_orbit_per_eV_per_atom": 0.37, "dimensions_of_bonding": 3, "is_polar": false, "nearest_neighbours_Å": {"V–Te": 2.76, "Ti–Te": 2.78}, "neighbours": {"Ti1": "6 Te at 2.78 Å [TiTe₆ octahedron]", "Ti2": "6 Te (3 at 2.79 and 3 at 2.81 Å) and 1 V at 3.24 Å [TiTe₆ octahedron]", "V": "6 Te at 2.76 Å and 2 Ti at 3.24 Å [VTe₆ octahedron]", "Te": "1 V at 2.76 Å and 3 Ti (1 at 2.78, 1 at 2.79 and 1 at 2.81 Å)"}, "shortest_distances_of_other_pairs_Å": {"Ti–Ti": 3.88}, "lowest_mixture_of_other_formulas": [{"formula": "Ti2VTe4", "space_group": "C2/m", "share_of_atoms": 0.7, "formation_energy_eV_per_atom": -0.818, "structure_is_from": "the Materials Project"}, {"formula": "TiTe2", "space_group": "P-3m1", "share_of_atoms": 0.3, "formation_energy_eV_per_atom": -0.83, "structure_is_from": "the Materials Project"}], "energy_above_that_mixture_meV_per_atom": 4}, "structure": {"cell": {"a": 6.724, "c": 19.465}, "sites": [["Ti", "3a", 0, 0, 0], ["Ti", "6c", 0, 0, 0.3337], ["V", "3b", 0, 0, 0.5], ["Te", "18f", 0.0001, 0.3377, 0.4189]], "relaxed_in": "r²SCAN+rVV10", "before_relaxation": {"source": "a guess, made by putting other elements into another crystal's structure, and relaxing or resizing it with learned potentials", "space_group": "R-3", "cell": {"a": 6.767, "c": 19.606}, "sites": [["Ti", "3a", 0, 0, 0], ["Ti", "6c", 0, 0, 0.3353], ["V", "3b", 0, 0, 0.5], ["Te", "18f", 0.0004, 0.3386, 0.4182]]}}, "notes_on_the_results": {"notes": ["Through its 6 Te, Ti1 shares edges with 6 Ti, and corners with 6 V. Through its 6 Te, Ti2 shares a face with 1 V, edges with 6 Ti, and corners with 3 V. Through its 6 Te, V shares faces with 2 Ti, and corners with 12 Ti.", "The relaxed crystal is itself among the listed phases, one built by analogy with a form of Ti₃VSe₆.", "The magnetic order is undecided, since the lowest states are too close to rank with confidence."]}, "run_times": {"relaxation_and_ground_state": ["The learned potential PET-OMat, first guess at the structure, which DFT may not use (10 atoms): 15 s on 4 vCPUs (AMD EPYC).", "r²SCAN+rVV10 single point, 3 runs (10 atoms): from 13 s (162 k-points, light settings) to 15 s (4×4×4 k-mesh, spin-polarised, light settings) on 4 vCPUs (AMD EPYC), summing to 43 s.", "r²SCAN+rVV10 single point, 18 runs (spin-polarised): from 5 s (10 atoms, 196 k-points, light settings) to 88 s (40 atoms, 128 k-points) on 16 vCPUs (AMD EPYC), summing to 7.9 min.", "r²SCAN+rVV10 relaxation, 3 runs (spin-polarised): from 23 s (10 atoms, 196 k-points, 6 steps) to 1.8 min (40 atoms, 49 k-points, 4 steps) on 16 vCPUs (AMD EPYC), summing to 2.5 min.", "r²SCAN+rVV10 single point with band energies (10 atoms, 8×8×8 k-mesh, bands at 138 k-points, spin-polarised): 36 s on 16 vCPUs (AMD EPYC).", "r²SCAN+rVV10 single point with density of states (10 atoms, 81 k-points, 648-point k-mesh for the density of states, spin-polarised): 17 s on 16 vCPUs (AMD EPYC).", "r²SCAN+rVV10+SOC single point with density of states (10 atoms, 81 k-points, 648-point k-mesh for the density of states): 28 s on 16 vCPUs (AMD EPYC).", "Together these used 3.2 vCPU-hours."]}}